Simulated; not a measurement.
{"formula": "Sr2AlGeP", "space_group": "P2_1/m", "property": "band gap", "method": {"name": "HSE06, without phonons or spin–orbit coupling, but for the values that name the coupling", "program": "dft"}, "notes": ["HSE06's band edges were sought on its k-mesh, at points where the ground state's bands lie at or near their edges, and where its own levels pointed to a narrower gap. So a place that symmetry doesn't fix is usually taken from those bands, and is only rough.", "Coordinates of k are in the reciprocal axes of the conventional cell."], "values": {"band_gap_eV": 0.68, "gap_type": "indirect", "valence_top_at": "Γ", "conduction_bottom_at": "near k = (0.32, 0.46, −0.22)", "least_direct_gap_eV": 1.14, "least_direct_gap_at": "Γ", "band_gap_with_spin_orbit_eV": 0.67}, "structure": {"cell": {"a": 7.521, "b": 4.246, "c": 9.296, "beta": 107.16}, "sites": [["Sr", "2e", 0.176, 0.25, 0.4004], ["Sr", "2e", 0.2295, 0.25, 0.9625], ["Al", "2e", 0.5078, 0.25, 0.7311], ["Ge", "2e", 0.6812, 0.25, 0.3031], ["P", "2e", 0.8235, 0.25, 0.8238]], "relaxed_in": "r²SCAN+rVV10", "starting_structure": "a calculated one from the Alexandria database"}, "ground_state": {"method": "r²SCAN+rVV10", "program": "dft", "energy_above_hull_meV_per_atom": 47, "band_gap_eV": 0.41, "magnetic_order": "none"}, "notes_on_the_results": {"notes": ["The gap with spin–orbit coupling is HSE06's, less the 0.01 eV that the coupling takes from the gap in r²SCAN on this structure."], "on_the_method": {"known_error": "In our tests on 27 semiconductors to which it gave under 1 eV, HSE06 missed the measured gap by 0.2 eV on average."}}, "run_times": {"this_property": ["HSE06 single point with band energies (10 atoms, 48 k-points, bands at 7 k-points): 26 s on 16 vCPUs (AMD EPYC).", "r²SCAN single point, 2 runs (10 atoms): 9 s (36 k-points) and 24 s (144 k-points) on 4 vCPUs (AMD EPYC).", "r²SCAN single point with band energies (10 atoms, 84 k-points, bands at 142 k-points): 16 s on 16 vCPUs (AMD EPYC).", "r²SCAN single point with band energies, 3 runs (10 atoms, 84 k-points): from 18 s to 19 s (both of those: bands at 30 k-points) on 4 vCPUs (AMD EPYC), summing to 55 s.", "r²SCAN+SOC single point with band energies (10 atoms, 48 k-points, with a search for the band edges over many further k-points): 13 s on 16 vCPUs (AMD EPYC).", "Together these used 21 vCPU-minutes.", "Of these, the runs added for a study of the band edges with spin–orbit coupling (methods run: r²SCAN, r²SCAN+SOC) used 14 vCPU-minutes.", "A calculation may also rest on runs that weren't added for it."]}}